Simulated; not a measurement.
{"formula": "CrNiAl2", "space_group": "P4/mmm", "property": "plasma frequency and Fermi velocity", "method": {"name": "r²SCAN", "program": "The DFT code and BoltzTraP2 26.3.1", "known_error": "In our tests on 28 metals, its plasma frequencies missed the measured ones by 13% in the median and were mostly too high, most of all in the magnets Fe and FeSn, at 1.7 and 2.6 times the measured."}, "notes": ["BoltzTraP2 interpolated the bands from 192 irreducible k-points. The sums over the Fermi surface are at 300 K, without spin–orbit coupling. The plasma frequency is Drude's, unscreened. All electrons are taken to have one mean free path λ, which isn't calculated. Correlations that make electrons heavier are left out.", "These are the figures of the magnetic order that is given, and can change much with that order.", "The remaining notes are on the crystal's structure and ground state.", "r²SCAN puts the magnetic metals Cr, Fe and Co too low in energy beside many of their compounds, so one that has been made can seem unstable, most of all where that element is among its competing phases.", "r²SCAN can give a metal moments that are too large, or that the real one lacks, and can choose the wrong order."], "caution": "The crystal's structure or ground state is in some doubt; see the notes after the results.", "structure": {"cell": {"a": 4, "c": 3.218}, "sites": [["Cr", "1a", 0, 0, 0], ["Ni", "1c", 0.5, 0.5, 0], ["Al", "2e", 0, 0.5, 0.5]], "relaxed_in": "r²SCAN", "starting_structure": "a calculated one from the Alexandria database"}, "values": {"plasma_frequency_eV": 3.26, "rms_fermi_velocity_1e5_m_per_s": 3.48, "resistivity_times_mean_free_path_1e-16_ohm_m2": 18.7, "lowest_plasma_frequency_eV": 3.04, "highest_plasma_frequency_eV": 3.36, "resistivity_times_mean_free_path_along_best_axis_1e-16_ohm_m2": 18.5, "resistivity_times_mean_free_path_along_worst_axis_1e-16_ohm_m2": 19.1}, "ground_state": {"method": "r²SCAN", "program": "dft", "energy_above_hull_meV_per_atom": 97, "magnetic_order": "antiferromagnetic", "kind_of_order_is_decided_in_this_method": false}, "notes_on_the_results": {"notes": ["The plasma frequency is 3.36 eV in the ab plane and 3.04 along c, with a root mean square of 3.26. On their own k-mesh, these sums have 0.43 states per eV and atom at the Fermi level.", "The resistivity times λ is 18.5 × 10⁻¹⁶ Ω m² in the ab plane and 19.1 along c, with a harmonic mean of 18.7.", "The remaining notes are on the crystal's structure and ground state.", "Another structure of this formula, one built by analogy with a form of MnNiAl₂, in space group P4/mmm too but with its atoms arranged differently, lies 53 meV per atom below the crystal.", "The magnetic order is undecided, since the lowest states are too close to rank with confidence."]}, "run_times": {"this_property": ["r²SCAN single point with band energies, 3 runs (8 atoms, 2,016 k-points, spin-polarised): from 14 s (bands at 192 k-points) to 22 s (bands at 75 k-points) on 16 vCPUs, summing to 50 s.", "BoltzTraP2, band interpolation and Boltzmann transport, 2 runs (8 atoms, 12 bands): 7 s (75 irreducible k-points) and 8 s (192 irreducible k-points) on 4 vCPUs (AMD EPYC).", "Together these used 14 vCPU-minutes."]}}